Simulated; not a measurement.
{"formula": "FeRuIr2", "space_group": "I4/mmm", "property": "Bader charges", "method": {"name": "r²SCAN, with Bader's analysis of the density", "program": "our DFT code", "known_error": "In our tests on over 100 crystals, our DFT code's and VASP's mean charges of an element differed by 0.01 e in the median, and by about 0.3 e at most, in perchlorates, where our DFT code's match a calculation with all the electrons."}, "notes": ["A Bader charge is not an oxidation state: in a salt it's usually smaller, and in an alloy it also counts how the atoms share the space.", "Our own script averages the atoms' charges, and gives any maximum of the density on a bond between two like atoms of a non-metal or metalloid to those atoms.", "Electrons between the atoms, as in an electride, count as an atom's unless the density has a maximum there.", "The values leave out spin–orbit coupling.", "The remaining notes are on the crystal's structure and ground state.", "r²SCAN puts the magnetic metals Cr, Fe and Co too low in energy beside many of their compounds, so one that has been made can seem unstable, most of all where that element is among its competing phases.", "r²SCAN can give a metal moments that are too large, or that the real one lacks, and can choose the wrong order."], "caution": "The crystal's structure or ground state is in some doubt; see the notes after the results.", "values": {"mean_charges_e": {"Fe": 0.77, "Ru": 0.14, "Ir": -0.45}, "mean_basin_volumes_Å3": {"Fe": 9.3, "Ru": 13.4, "Ir": 15.8}}, "structure": {"cell": {"a": 3.776, "c": 7.615}, "sites": [["Fe", "2a", 0, 0, 0], ["Ru", "2b", 0, 0, 0.5], ["Ir", "4d", 0, 0.5, 0.25]], "relaxed_in": "r²SCAN", "starting_structure": "a calculated one from the Alexandria database"}, "ground_state": {"method": "r²SCAN", "program": "our DFT code", "energy_above_hull_meV_per_atom": 71, "magnetic_order": "antiferromagnetic"}, "notes_on_the_results": {"notes": ["The remaining notes are on the crystal's structure and ground state.", "A non-collinear magnetic order, of which none was calculated, is likely to be lower."]}, "run_times": {"this_property": ["Our DFT code, r²SCAN single point with Bader charges (16 atoms, 1,200 k-points, spin-polarised): 3.1 min on 16 vCPUs (Intel Xeon)."]}}